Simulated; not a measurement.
{"formula": "Cs3Y(PO4)2", "space_group": "P2_1", "property": "point defect", "of": {"defect": "Mg on Y's site", "site": ["Y", "2a", 0.3428, 0.79, 0.3361]}, "method": {"name": "r²SCAN supercell at one k-point, searched from several starting structures in PBEsol, relaxed in VASP, given its energies by single points in our DFT code, corrected for its size, and set against HSE06's band edges", "program": "VASP 6.6.1 for the supercells' structures, with our DFT code for their energies, our DFT code for the band edges and the permittivity, and pydefect 0.10.1 for the correction", "known_error": "Twenty-four acceptors' levels were 0.26 eV from measured ones on average, and mostly too deep, and localised holes were up to 0.8 eV too deep; formation energies were 0.5 eV off for Schottky and Frenkel pairs, nearly all in halides, and a like calculation of neutral oxygen vacancies was 0.8 eV off. All those tests but the oxygen vacancies' had VASP's energies for the supercells, and not our DFT code's. The cells weren't relaxed again in our DFT code, which would usually change the energies only slightly. A capture's relaxation and emission peak are more sensitive to that."}, "notes": ["Charges from +1 to −1 were calculated, in a supercell of 56 atoms whose images lie 10.3 Å apart. There, at one mean-value k-point, away from Γ, VASP relaxed nine defect structures with PBEsol, and then, with r²SCAN, the best at each charge that the defect held. A relaxation stops, often at its first step in the second functional, once it is predicted to gain under 4 meV more in the first or 8 meV in the second, and that gain is counted. One that runs out of steps may have up to 50 meV left. The size correction (after Kumagai and Oba) uses a static permittivity of 7.4 to 8.8 by axis. Of two sites it is on the one that is lowest at a charge of −1, by 0.06 eV in PBEsol. Its other charges were started only there, and on another site its levels may differ.", "The remaining notes are on the crystal's structure and ground state.", "The gap in r²SCAN is typically 20 to 30% too narrow, by our tests."], "caution": "Some of these results are doubtful; see the notes after them.", "values": {"host_band_gap_eV": 6.26, "stable_charges": [0, -1], "further_charges_may_be_stable": true, "transition_levels": [{"charges": "0/-1", "above_valence_band_eV": 1.85, "below_conduction_band_eV": 4.41, "kind": "hole localised at the defect"}], "formation_energy_with_fermi_level_at_valence_band_top_eV": {"0": 1.11, "-1": 2.96}, "formation_energy_with_fermi_level_in_mid_gap_eV": -0.17, "growth_for_these_energies": {"favours_the_defect": "most", "chemical_potentials_from_elements_at_0_K_eV": {"Mg": -5.42, "Y": -9.14}, "in_equilibrium_with": ["O₂ gas at 1000 K and 1 bar", "solid Cs₄P₂O₇ (structure by analogy)", "solid CsMgPO₄ from the Materials Project"]}, "unpaired_electrons": {"0": 1, "-1": 0}, "capture_of_a_carrier": {"charge_before": 0, "captures": "electron", "zero_phonon_line_eV": 4.41, "relaxation_energy_eV": 1.52, "mean_phonon_energy_meV": 71, "huang_rhys_factor": null, "classical_barrier_to_nonradiative_capture_eV": 1.38, "emission_peak_if_radiative_eV": 2.89, "emission_width_at_300_K_eV": 0.82}}, "structure": {"cell": {"a": 10.253, "b": 10.378, "c": 10.591, "beta": 107.64}, "sites": [["Cs", "2a", 0.0099, 0, 0.2952], ["Cs", "2a", 0.0315, 0.35, 0.1659], ["Cs", "2a", 0.2728, 0.0624, 0.0662], ["Cs", "2a", 0.2811, 0.4776, 0.5184], ["Cs", "2a", 0.332, 0.5965, 0.9572], ["Cs", "2a", 0.4768, 0.8974, 0.7207], ["Y", "2a", 0.1587, 0.1453, 0.6628], ["Y", "2a", 0.3428, 0.79, 0.3361], ["P", "2a", 0.0978, 0.6704, 0.1491], ["P", "2a", 0.1334, 0.7984, 0.5762], ["P", "2a", 0.3627, 0.1351, 0.4261], ["P", "2a", 0.3991, 0.2735, 0.8464], ["O", "2a", 0.0119, 0.2486, 0.4992], ["O", "2a", 0.0228, 0.1529, 0.7928], ["O", "2a", 0.0565, 0.616, 0.0089], ["O", "2a", 0.1149, 0.9369, 0.6248], ["O", "2a", 0.1422, 0.8146, 0.1547], ["O", "2a", 0.201, 0.7119, 0.6939], ["O", "2a", 0.2185, 0.8039, 0.4783], ["O", "2a", 0.2282, 0.6024, 0.2411], ["O", "2a", 0.2672, 0.3391, 0.7559], ["O", "2a", 0.2795, 0.1238, 0.5238], ["O", "2a", 0.2908, 0.2207, 0.3088], ["O", "2a", 0.3634, 0.1266, 0.8314], ["O", "2a", 0.3854, 0.9982, 0.3764], ["O", "2a", 0.434, 0.3152, 0.9904], ["O", "2a", 0.4785, 0.8002, 0.2072], ["O", "2a", 0.4942, 0.6908, 0.4988]], "relaxed_in": "r²SCAN", "starting_structure": "a measured one from the Crystallography Open Database"}, "ground_state": {"method": "r²SCAN", "program": "our DFT code", "energy_above_hull_meV_per_atom": 0, "magnetic_order": "none"}, "notes_on_the_results": {"notes": ["Aligned by the mean electrostatic potential, HSE06's valence-band top lies 0.81 eV below r²SCAN's, and its conduction-band bottom 0.16 eV above r²SCAN's, whose gap is 5.28 eV with the supercell's settings. Unless it is said below, a deep level stays put while those edges move, so its depth changes by that edge's shift.", "The formation energies and levels are from single points in our DFT code with r²SCAN, at the same k-point, on the structures that VASP relaxed: the perfect cell's and the defect's at charges of +1, 0 and −1, and also as the trapped hole distorts it. The elements' energies are our DFT code's too, as the chemical potentials are. The structures, the spins, the orbitals that decide which states count and the relaxation that follows a capture are VASP's. So are r²SCAN's own gap and band edges above, and the energy by which the perfect crystal traps a carrier, which therefore compares only roughly with the energies here.", "At the level (0/−1) the hole is localised on a pair of O that were 2.53 Å apart. Its energy is taken from the orbital that it empties, in the distorted cell with that orbital filled, since r²SCAN would spread it out, and moves with the valence-band top from r²SCAN to HSE06. It isn't known whether the defect can turn positive, since no starting structure put a second hole into the first one's distortion.", "At a charge of −1, it has 6 O at 2.05 to 2.30 Å, where Y had 6 O at 2.19 to 2.36 Å. At a charge of 0 the defect has the localised hole. It is shared by two O, which close from 2.53 to 2.30 Å and hold 60% and 32% of its orbital.", "At a charge of 0 the defect can capture an electron from the conduction-band bottom, which frees 4.41 eV. The atoms then move, by 7.0 amu^½ Å in mass-weighted distance, and give 1.52 eV to phonons, so the emission peaks at 2.89 eV. Of that relaxation, 0.43 eV is the correction for the cell's size, mostly for the ions' polarisation beyond it. The motion and its forces are only those within the cell. By the forces that set off that motion, the phonons' mean energy is 71 meV, and so the Huang–Rhys factor is 21. That makes the band 0.77 eV wide at half its height in the cold, and 0.82 eV at 300 K. The two states' parabolas cross 1.4 eV up, which is the classical barrier to capture without light. Any error in HSE06's gap passes into these energies. Stiff modes rule the phonons' mean energy, and far softer ones the atoms' motion, so that Huang–Rhys factor can't be trusted. The electron is taken from its band's edge, though by this method it first traps itself in this crystal, by 0.27 eV, which would lower the zero-phonon line by as much. In our tests in GaN, this method's emission peaks were 0.15 to 0.9 eV too low.", "By this method a hole also traps itself in the perfect crystal, by 1.05 eV, so no more than the rest of its depth binds it to the defect.", "O₂ is taken as no richer than at 1000 K and 1 bar, and all else is at 0 K. With the Fermi level less than 3.30 eV below the conduction-band bottom its energy is below zero, so it would form until it had pushed the Fermi level back.", "Only the nearest neighbours are listed, so longer bonds may be left out. HSE06 often makes so wide a gap too narrow, by a few tenths of an eV or, in the widest, by over 2 eV, so levels may lie further from one edge or both than is given, and one just inside the true gap may be missed. The edges' error also passes into the formation energies of charged states, and of those with a shallow or localised carrier."]}, "run_times": {"this_property": ["Our DFT code, r²SCAN single point (56 atoms, 12 k-points): 16 s on 16 vCPUs (AMD EPYC).", "Our DFT code, HSE06 single point with band energies (56 atoms, 6 k-points, bands at 1 k-point): 6.7 min on 32 vCPUs (Intel Xeon).", "Our DFT code, r²SCAN single point with band energies (56 atoms, 3×3×3 k-mesh, bands at 4 k-points): 20 s on 16 vCPUs (AMD EPYC).", "Our DFT code, r²SCAN DFPT Γ-point phonons, permittivity and Born charges with their ground state (56 atoms, 12 k-points, further k-points of its own for the field's response): 5.5 min on 16 vCPUs (AMD EPYC).", "pydefect, finite-size charge corrections, 18 runs: 2 to 4 s each on 4 vCPUs, summing to 51 s.", "Our DFT code, r²SCAN single point, 5 runs (56 atoms, 1 k-point): from 18 s to 32 s (spin-polarised) on 4 vCPUs (Intel Xeon), summing to 1.9 min.", "Our DFT code, r²SCAN single point with band energies (56 atoms, 3×3×3 k-mesh, bands at 11 k-points): 2.6 min on 4 vCPUs (Intel Xeon).", "Its runs, timed or not, include those on the perfect crystal, and any on an element, but not those behind its hull of competing phases."]}}